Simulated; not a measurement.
{"formula": "V4O3F9", "space_group": "P1", "property": "magnetic ground state among collinear orders", "method": {"name": "r²SCAN+U (U = 1 eV on V)", "program": "dft", "known_error": "On oxides and halides with a U in our tests, it told rightly whether a magnet has a net moment or is an antiferromagnet in 158 of 184, missed measured ordered moments by 0.3 μB on average, and gave an order to 10 of 11 that really have none. Its competing phases and elements may have used one too. Put on one zero, their energies agreed within 0.13 meV per atom in nine of ten, but about one magnetic run in fifty ended in another state."}, "notes": ["The moments are spins alone, and a site's is that within a sphere whose radius is about 0.4 of its atom's shortest bond.", "A label such as V1 counts that element's sites, in the structure's order.", "In our tests on five chlorides and bromides, the gap in r²SCAN with a U was up to 1.5 eV too narrow. We have tested no fluoride, whose gap may be several eV too narrow."], "caution": "Some of these results are doubtful; see the notes after them.", "values": {"magnetic_order": "ferromagnetic", "kind_of_order_is_decided_in_this_method": false, "net_moment_μB_per_formula_unit": 5.0, "magnetisation_T": 0.29, "site_moments_μB": {"V1": 0.83, "V2": 0.82, "V3": 1.38, "V4": 0.85, "O1": -0.15, "O2": -0.18, "O3": -0.17}, "list_of_orders": [{"order": "spins opposed in none of the V1–V2 pairs at 3.46 Å, none of the V2–V3 pairs at 3.51 Å, none of the V3–V4 pairs at 3.52 Å, none at 3.68 Å, none of the V1–V4 pairs at 3.71 Å and all of the V3–V4 pairs at 3.77 Å", "energy_meV_per_magnetic_atom": -0.2}, {"order": "parallel spins", "energy_meV_per_magnetic_atom": 0}, {"order": "spins opposed in none of the V1–V2 pairs at 3.46 Å, none of the V2–V3 pairs at 3.51 Å, none of the V3–V4 pairs at 3.52 Å, none at 3.68 Å, all of the V1–V4 pairs at 3.71 Å and all of the V3–V4 pairs at 3.77 Å", "energy_meV_per_magnetic_atom": 0.0}, {"order": "spins opposed in all of the V1–V2 pairs at 3.46 Å, all of the V2–V3 pairs at 3.51 Å, all of the V3–V4 pairs at 3.52 Å, all at 3.68 Å, all of the V1–V4 pairs at 3.71 Å and all of the V3–V4 pairs at 3.77 Å", "energy_meV_per_magnetic_atom": 67}]}, "structure": {"cell": {"a": 5.168, "b": 5.282, "c": 8.854, "alpha": 74.16, "beta": 90.03, "gamma": 61.13}, "sites": [["V", "1a", 0, 0, 0], ["V", "1a", 0.2292, 0.4534, 0.748], ["V", "1a", 0.4824, 0.9823, 0.5044], ["V", "1a", 0.7366, 0.5056, 0.2629], ["O", "1a", 0.1441, 0.2164, 0.9248], ["O", "1a", 0.2711, 0.2501, 0.6298], ["O", "1a", 0.6928, 0.7151, 0.3772], ["F", "1a", 0.1657, 0.2303, 0.3263], ["F", "1a", 0.1883, 0.7216, 0.8801], ["F", "1a", 0.2972, 0.7485, 0.5872], ["F", "1a", 0.3136, 0.7106, 0.1774], ["F", "1a", 0.6481, 0.2365, 0.8367], ["F", "1a", 0.6731, 0.2127, 0.4256], ["F", "1a", 0.7763, 0.2222, 0.1374], ["F", "1a", 0.801, 0.7342, 0.6811], ["F", "1a", 0.8101, 0.7375, 0.079]], "relaxed_in": "r²SCAN+U (U = 1 eV on V)", "starting_structure": "a calculated one from the Materials Project"}, "ground_state": {"method": "r²SCAN+U", "program": "dft", "energy_above_hull_meV_per_atom": 1}, "notes_on_the_results": {"notes": ["By their coarse meshes of k-points, the list's energies can be several meV off.", "The magnetic order is undecided, since the lowest states are too close to rank with confidence. The values are for one of them. The pairs that O or F bridges at over 140° are V–O–V at 3.46 Å (152°) and 3.52 Å (157°); and V–F–V at 3.68 to 3.86 Å (144 to 158°).", "This is the lowest state found from 39 collinear starts. The list's distances and energies, per V, are from rougher runs with fewer k-points, on the structure relaxed from parallel spins. The differences below zero are too small for those runs to tell, and the lowest had no final run. In the rougher runs, an opposed order at −0.2 meV per V has a gap in r²SCAN+U that is 0.20 eV wider than parallel spins'. The list leaves out further states, from +0.8 up.", "The electrons with a U may settle in several states, and this is the lowest that a search found in this cell."]}}